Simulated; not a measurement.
{"formula": "Ca3Al2Si3O12", "space_group": "Ia-3d", "property": "dielectric response", "method": {"name": "r²SCAN perturbation theory, at 0 K", "program": "dft", "known_error": "In our tests against measurements, in r²SCAN, electronic permittivities of main-group and closed-shell compounds were typically 4% too high (65 crystals), and static ones under 20 were 4% off (85, mostly measured at room temperature)."}, "notes": ["The indices and the reflectance, at normal incidence, hold well below the gap and above the vibrations, and the polarisability is by Clausius and Mossotti's relation.", "Tensors have x along a and y in the plane of a and b, and a Born tensor is that of the atom at its site's listed position, with a row for each direction of the field.", "The listed frequencies are harmonic, at Γ and transverse, with each degenerate set given once. Stability away from Γ wasn't calculated.", "The remaining notes are on the crystal's structure and ground state.", "The gap in r²SCAN is typically 20 to 30% too narrow, by our tests."], "values": {"static_permittivity": 8.64, "electronic_permittivity": 3.05, "ionic_permittivity": 5.58, "refractive_index": 1.75, "principal_refractive_indices": [1.747, 1.747, 1.747], "birefringence": 0.0, "reflectance_below_the_gap": 0.074, "electronic_polarisability_Å3_per_formula_unit": 20.2, "static_permittivity_tensor": [[8.64, 0, 0], [0, 8.64, 0], [0, 0, 8.64]], "electronic_permittivity_tensor": [[3.05, 0, 0], [0, 3.05, 0], [0, 0, 3.05]], "born_charges_e": [{"site": "Ca", "mean": 2.39, "tensor": [[2.66, 0, 0], [0, 2.26, 0.16], [0, 0.16, 2.26]]}, {"site": "Al", "mean": 3.19, "tensor": [[3.19, -0.23, -0.1], [-0.1, 3.19, -0.23], [-0.23, -0.1, 3.19]]}, {"site": "Si", "mean": 3.17, "tensor": [[3.42, 0, 0], [0, 3.04, -0.03], [0, 0.03, 3.04]]}, {"site": "O", "mean": -1.92, "tensor": [[-1.93, 0.09, -0.31], [0.11, -1.63, 0.15], [-0.37, 0.15, -2.2]]}], "infrared_active_frequencies_cm-1": [153, 183, 204, 239, 299, 354, 390, 399, 419, 438, 470, 507, 542, 616, 843, 861, 911], "permittivity_that_each_adds": [0.22, 0.53, 0.16, 0.5, 0.09, 0.05, 1.2, 0.02, 0.01, 1.9, 0.09, 0.0, 0.07, 0.02, 0.45, 0.11, 0.17], "other_optical_frequencies_cm-1": [158, 179, 181, 184, 191, 192, 193, 202, 233, 234, 239, 244, 250, 277, 290, 294, 298, 299, 300, 302, 313, 319, 330, 330, 330, 333, 350, 352, 368, 374, 376, 381, 384, 386, 393, 403, 410, 414, 422, 440, 442, 442, 457, 466, 467, 467, 477, 488, 495, 510, 519, 528, 551, 554, 565, 572, 573, 588, 592, 608, 628, 636, 657, 817, 829, 831, 836, 845, 854, 855, 864, 878, 878, 884, 892, 897, 931, 979, 985, 1008], "highest_polar_longitudinal_frequency_cm-1": 1001}, "measured": ["The measured refractive index is 1.734, for sodium light, at 298 K, by matching an immersion liquid, on fine grains (Skinner, 1956).", "An index that is measured with visible or near-infrared light lies above its long-wavelength limit, and the more so the nearer the light is to the gap.", "Measured: refractive index 1.735 (grossular garnet, natural mineral).", "Measured: refractive index 1.74 (grossular, polycrystal, at 589 nm).", "Measured: refractive index 1.73 (grossularite garnet, single crystal, gemstone).", "Measured: static permittivity 8.53 (grossular, 298 K).", "Measured: static permittivity 7.6 (grossularite garnet)."], "structure": {"cell": {"a": 11.846}, "sites": [["Ca", "24c", 0.125, 0, 0.25], ["Al", "16a", 0, 0, 0], ["Si", "24d", 0.375, 0, 0.25], ["O", "96h", 0.0383, 0.0451, 0.6512]], "relaxed_in": "r²SCAN", "starting_structure": "a measured one from the Crystallography Open Database"}, "ground_state": {"method": "r²SCAN", "program": "dft", "energy_above_hull_meV_per_atom": 0, "magnetic_order": "none"}, "notes_on_the_results": {"notes": ["Of the 5.58 that the ions add to the mean permittivity, 1.90 comes from the vibration at 438 cm⁻¹ (kinetic energy 48% Al, 33% O and 17% Ca), 1.20 from that at 390 cm⁻¹ (50% O and 40% Al) and 0.53 from that at 183 cm⁻¹ (41% O, 28% Ca, 16% Si and 15% Al). The lowest vibration that adds 0.1 or more is at 153 cm⁻¹ (73% Ca, 16% O and 11% Al), and adds 0.22. The polar vibrations' mean frequency, weighted by what each adds and taken over inverse squares, is 309 cm⁻¹.", "The lowest optical vibration's kinetic energy is 73% Ca, 16% O and 11% Al, and the highest one's 60% O and 39% Si.", "The structure's symmetry forbids piezoelectricity."]}, "run_times": {"this_property": ["r²SCAN DFPT Γ-point phonons, permittivity and Born charges with their ground state (80 atoms, 3×3×3 k-mesh, further k-points of its own for the field's response): 9.0 min on 16 vCPUs (Intel Xeon)."]}}